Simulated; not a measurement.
{"formula": "CaY2HfAs4", "space_group": "P2/m", "property": "electric field gradients and quadrupole couplings", "method": {"name": "r²SCAN", "program": "dft", "known_error": "In our tests on 74 crystals, 83 quadrupole couplings of various elements lay typically 10% from the measured ones, and within 25% four times in five, though small ones can be far off."}, "notes": ["The gradients are for atoms at rest. Vzz is the tensor's principal value of largest size. A coupling is the size of eQVzz/h, for the isotope's tabulated quadrupole moment Q (Stone, IAEA, INDC(NDS)-0833, 2021). A site's number counts its element's sites in the structure's order.", "Spin–orbit coupling is left out, which can move the gradients at and beside Hf. In our tests it moved some heavy elements' by next to nothing, and Bi's in Bi₂Se₃ by over half."], "values": {"sites": {"Ca": {"Vzz_1e21_V_per_m2": 0.3, "asymmetry": 0.4, "isotope": "43Ca", "quadrupole_coupling_size_MHz": 0.292, "highest_NQR_line_MHz": 0.061}, "Y1": {"Vzz_1e21_V_per_m2": -1.48, "asymmetry": 0.36}, "Y2": {"Vzz_1e21_V_per_m2": 1.29, "asymmetry": 0.38}, "Hf": {"Vzz_1e21_V_per_m2": -8.14, "asymmetry": 0.22, "isotope": "177Hf", "quadrupole_coupling_size_MHz": 663, "highest_NQR_line_MHz": 141}, "As1": {"Vzz_1e21_V_per_m2": -5.69, "asymmetry": 0.1, "Vzz_axis": "along its bonds to Ca and Y", "isotope": "75As", "quadrupole_coupling_size_MHz": 42.8, "highest_NQR_line_MHz": 21.4}, "As2": {"Vzz_1e21_V_per_m2": 3.89, "asymmetry": 0.08, "Vzz_axis": "along its bonds to Hf and Y", "isotope": "75As", "quadrupole_coupling_size_MHz": 29.2, "highest_NQR_line_MHz": 14.6}}}, "structure": {"cell": {"a": 6.976, "b": 4.045, "c": 7.057, "beta": 109.02}, "sites": [["Ca", "1a", 0, 0, 0], ["Y", "1e", 0.5, 0.5, 0], ["Y", "1g", 0.5, 0, 0.5], ["Hf", "1f", 0, 0.5, 0.5], ["As", "2m", 0.237, 0, 0.7352], ["As", "2n", 0.245, 0.5, 0.2622]], "relaxed_in": "r²SCAN", "starting_structure": "a calculated one from the Alexandria database"}, "ground_state": {"method": "r²SCAN", "program": "dft", "energy_above_hull_meV_per_atom": 57, "magnetic_order": "none"}, "notes_on_the_results": {"notes": ["By Löwdin's projections, As1's p orbital along the axis of Vzz holds 1.37 electrons, and the two across it 1.33 each on average; As2's p orbital along the axis of Vzz holds 1.34 electrons, and the two across it 1.37 each on average. These counts move charge from anions to cations, so they compare only between sites with like neighbours, and to about 0.03 electron. In our tests an imbalance of under 0.2 electron followed the gradient poorly.", "At Ca, Y1, Y2 and Hf, a coarser mesh of k-points may change the gradient by up to a quarter, or by 0.04 × 10²¹ V/m² where it is small."]}, "run_times": {"this_property": ["r²SCAN single point with electric field gradients, 2 runs (8 atoms): 19 s (960 k-points) and 39 s (2,000 k-points) on 16 vCPUs (AMD EPYC).", "r²SCAN single point (8 atoms, 432 k-points): 13 s on 16 vCPUs (AMD EPYC).", "Together these used 19 vCPU-minutes."]}}